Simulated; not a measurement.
{"property": "hyperfine couplings of a paramagnetic defect, as ESR and ENDOR would see them", "host": "wurtzite ZnO", "formula": "ZnO", "defect": "Pd on a site of Zn", "symbol": "Pd_Zn", "charge": 0, "spin_S": "1", "method": "Every coupling is calculated by DFT, and not measured, in the plane-wave PAW program VASP 6.6.1 (a patched build), with the tensors as in Szász, Hornos, Marsman and Gali (Phys. Rev. B 88, 075202). Each is under its method's name: the screened hybrid HSE06; DD-PBE0, an unscreened hybrid with a share of 1/ε∞ = 0.229 of exact exchange (with ε∞ from r²SCAN in our DFT code); the meta-GGA r²SCAN; or the GGA PBEsol. With less exact exchange a trapped carrier tends to spread further. The cell has 140 sites, on r²SCAN's lattice from our DFT code, with one mean-value k-point, a cutoff of 400 eV and the PAW files O, Pd_sv_GW and Zn_GW. The starting structure and the spin came from an earlier search over sites, shapes and spins, in r²SCAN and HSE06 in our DFT code. HSE06 relaxed it at that spin, aiming at forces under 0.05 eV/Å. Each method was then made self-consistent at that one structure and spin, from HSE06's orbitals. To show the one k-point's error, which is probably smaller in the hybrids, PBEsol was also run on a 2×2×2 Monkhorst–Pack mesh. The contact term includes VASP's perturbative term for the core's polarisation at O and Pd, which VASP finds with a GGA's potential in every method. It leaves out the frozen core's polarisation at Zn. No quadrupole coupling is given for Pd, as the field gradient there depends too much on the PAW file or on spin–orbit coupling. No zero-field splitting is given, since this method can't give one for spins on heavier atoms or on separate anions. The calculation is scalar-relativistic, with no spin–orbit coupling, and so has no g shift and no orbital term. It has no vibrations either. Nuclear spins, moments and abundances are from EasySpin's table, after Stone (IAEA INDC(NDS)-0658 and 0650). For Zn the quadrupole moment is from Stone's later table (INDC(NDS)-0833).", "lab_check": "For transition-metal guests' own nuclei, the method missed its check against 28 measured couplings: HSE06's median error in a coupling's size was 39%, with 8 within 30%. DD-PBE0's was 39%, r²SCAN's 51% and PBEsol's 48%. Even the 16 d³ and d⁵ ions of V to Fe, which have little orbital moment, were all too small in size in HSE06, by 30 to 57%. The 5 d⁷ and d⁸ ions of Co, Ni and Cu, whose orbital term is left out, were all too large, by 15 to 216%. For nuclei other than transition-metal guests' own, the method passed its check against 73 measured couplings of 45 centres: HSE06's median error in a coupling's size was 7%, with 65 within 30%. DD-PBE0's was 7%, r²SCAN's 10% and PBEsol's 19%. HSE06's median error in 16 measured quadrupole couplings' sizes was 8%, and 58 of 71 centres had the point group of their source's model. Signs weren't checked, and many of the measured values were read from abstracts or from others' tables. Another 8 measured centres have no finished calculation.", "known_error": "In tests in HSE06 on a few centres, the largest coupling of the atom with the most spin changed by up to 7% in a cell twice as large (5 centres, in SiC, AlN, Si₃N₄ and HfO₂), by up to 3% with a higher cutoff and finer grids (9 centres), and by under 1% when relaxed further (10). In the first two of those tests, weaker couplings changed by up to 11% and 6%. All of those were at the Γ point. For five more centres in smaller cells of InGaZnO₄, In₂O₃ and ZnO, three of them at a mean-value point, the higher cutoff and finer grids changed none by over 4%. In narrower gaps the spin reaches further, and the errors are larger: for Se⁺ in Si, in PBEsol, 512 sites on a mesh changed the nearest Si's coupling by about 20%, and a weaker one by over a factor of two. Each PAW file was tested on a few small radicals or free ions, against all-electron X2C in PySCF in the same functional, with the coupling's operator by our own code. Each isotope below has VASP's error in a for the worst test with s-like spin, and for the worst with pure p or d spin, whose a comes from polarisation alone, where there was such a test. Those errors are percentages of the all-electron HSE06 value, and a positive one lies on the side away from zero. With p or d spin, much of r²SCAN's and PBEsol's difference from HSE06 in a is this error in the core's treatment, so b and the atoms' spins compare the functionals more fairly. The field gradients weren't tested in that way. Quadrupole couplings of B, Zn, Ga, Ge and In may be somewhat off. Searching 47 defects again, with three times the random moves, found a state that was over 0.1 eV lower at 5 of their 154 stable charges (3%), all in oxides.", "definitions": "Couplings are for H = S·A·I, with the state's whole spin S, and include the sign of the isotope's magnetic moment. The isotropic part a is the contact term. The axial part b is half of the dipolar principal value of largest size, so an axial tensor has a + 2b along its axis and a − b across it. At g = 2, 28.0 MHz splits a line by 1 mT. Vzz is the electric field gradient's principal value of largest size, and η is |Vxx − Vyy|/|Vzz|. In the methods other than HSE06, b and Vzz are from the principal values whose axes lie nearest to HSE06's. An atom's spin is the net spin, in electrons, of all the space that is nearer to it than to any other atom, so a vacancy's is shared among its neighbours. The parts by angular momentum are those within its PAW sphere, which misses much of a diffuse orbital and can take in some of a neighbour's. Places are in Å from the defect's middle. They and the axes are in the Cartesian frame of the primitive cell below. A small v is a vacancy.", "notes": ["Spin lies in the d shell of Pd. Except in high-spin d⁵ and octahedral d³, the missing orbital term can change its couplings by up to a factor of three, or even their sign."], "structure_in_HSE06": {"in_words": "One Pd lies on a 4-fold site of Zn, with 4 O at 2.12 to 2.14 Å.", "atoms_as_element_x_y_z_spin": ["Pd 0.00 0.00 0.00 1.41", "O 1.79 1.03 -0.52 0.16", "O 0.20 -2.05 -0.54 0.10", "O 0.11 0.06 2.13 0.16", "O -1.69 1.20 -0.55 0.10"]}, "spin_on_all_atoms_by_element": {"HSE06": {"O": 0.56, "Pd": 1.41, "Zn": 0.03}, "DD-PBE0": {"O": 0.57, "Pd": 1.4, "Zn": 0.03}, "r²SCAN": {"O": 0.63, "Pd": 1.32, "Zn": 0.05}, "PBEsol": {"O": 0.7, "Pd": 1.21, "Zn": 0.08}, "PBEsol on the mesh": {"O": 0.71, "Pd": 1.22, "Zn": 0.08}}, "isotopes": {"¹⁰⁵Pd": {"I": "5/2", "γ/2π_MHz/T": -1.959, "Q_barn": 0.66, "natural_abundance_percent": 22.33, "tests_on_radicals": {"with pure d spin": {"all_electron_a_in_HSE06_MHz": 134, "VASP's_error_percent": {"HSE06": 2, "r²SCAN": 11, "PBEsol": 0}}}}, "¹⁷O": {"I": "5/2", "γ/2π_MHz/T": -5.774, "Q_barn": -0.0256, "natural_abundance_percent": 0.038, "tests_on_radicals": {"with s-like spin": {"all_electron_a_in_HSE06_MHz": -275, "VASP's_error_percent": {"HSE06": 3, "r²SCAN": 15, "PBEsol": 6}}, "with pure p spin": {"all_electron_a_in_HSE06_MHz": -58.8, "VASP's_error_percent": {"HSE06": 5, "r²SCAN": 69, "PBEsol": 19}}, "VASP's_error_in_b_in_HSE06_percent": 2}}, "⁶⁷Zn": {"I": "5/2", "γ/2π_MHz/T": 2.669, "Q_barn": 0.122, "natural_abundance_percent": 4.1, "tests_on_radicals": {"with s-like spin": {"all_electron_a_in_HSE06_MHz": 577, "VASP's_error_percent": {"HSE06": -2, "r²SCAN": -1, "PBEsol": 0}}, "VASP's_error_in_b_in_HSE06_percent": 3}}}, "about_the_shells": "No symmetry was imposed on the runs. The approximate point group has those of the crystal's operations that keep the nearby atoms within 0.07 Å (0.2 Å in a flexible network, if its bonds match), and the main spins and their couplings within 15%, in HSE06 or on a mesh if one was run. Spins and tensors are averaged over it, since the supercell and its k-point often have less symmetry than the defect. Where they split like nuclei by more than that, the group found is too low. A shell is the nuclei of one element that lie about as far from the defect's middle and whose principal values match within about 5% of the largest, by symmetry or by chance. Its values are their mean, and its place, neighbours and axis are those of one of them. Only the defect's own atoms, those with the most spin and the most strongly coupled are given, and none that lies nearly as close to the defect's image in the next cell. The values are for one frozen structure, whose spin can be gathered on fewer atoms than ESR finds. A real centre that hops or tunnels between like distortions shows their average, and one on another of the host's sites may differ.", "approximate_point_group": "Cs", "shells": [{"nucleus": "¹⁰⁵Pd", "count": 1, "role": "the defect's own and the one with the most spin in HSE06", "place_Å": "0.00 0.00 0.00", "neighbours": "4 O at 2.12 to 2.14 Å", "spin_on_each_atom": {"HSE06": 1.407, "DD-PBE0": 1.396, "r²SCAN": 1.323, "PBEsol": 1.214, "PBEsol on the mesh": 1.216}, "spin_in_its_sphere_in_HSE06": {"p": 0.015, "d": 1.294, "f": 0.001}, "isotropic_a_MHz": {"HSE06": 85.4, "DD-PBE0": 84.1, "r²SCAN": 90.8, "PBEsol": 37.5, "PBEsol on the mesh": 37.9}, "core's_part_of_a_in_HSE06_MHz": 22.9, "axial_b_MHz": {"HSE06": -7.16, "DD-PBE0": -7.18, "r²SCAN": -6.12, "PBEsol": -7.38, "PBEsol on the mesh": -7.36}, "principal_values_in_HSE06_MHz": [94.0, 91.0, 71.0], "axis_of_b_in_HSE06": "-0.52 -0.30 0.80"}, {"nucleus": "¹⁷O", "count": 2, "place_Å": "0.11 0.06 2.13", "from_the_nearest_atom_with_the_most_spin_Å": 2.14, "neighbours": "3 Zn at 1.97 Å and 1 Pd at 2.14 Å", "spin_on_each_atom": {"HSE06": 0.162, "DD-PBE0": 0.164, "r²SCAN": 0.174, "PBEsol": 0.187, "PBEsol on the mesh": 0.187}, "spin_in_its_sphere_in_HSE06": {"s": 0.009, "p": 0.138}, "isotropic_a_MHz": {"HSE06": -35.1, "DD-PBE0": -34.5, "r²SCAN": -38.5, "PBEsol": -30.6, "PBEsol on the mesh": -30.5}, "core's_part_of_a_in_HSE06_MHz": 11.3, "axial_b_MHz": {"HSE06": -13.2, "DD-PBE0": -13.3, "r²SCAN": -13.8, "PBEsol": -13.8, "PBEsol on the mesh": -13.8}, "principal_values_in_HSE06_MHz": [-61.4, -22.8, -21.0], "axis_of_b_in_HSE06": "0.00 0.00 1.00", "quadrupole_coupling_eQVzz/h_MHz": {"HSE06": -2.0, "DD-PBE0": -2.0, "r²SCAN": -2.0, "PBEsol": -2.18, "PBEsol on the mesh": -2.2}, "η_in_HSE06": 0.03}, {"nucleus": "¹⁷O", "count": 2, "place_Å": "0.20 -2.05 -0.54", "from_the_nearest_atom_with_the_most_spin_Å": 2.13, "neighbours": "3 Zn at 1.93 to 1.97 Å and 1 Pd at 2.13 Å", "spin_on_each_atom": {"HSE06": 0.1, "DD-PBE0": 0.101, "r²SCAN": 0.111, "PBEsol": 0.121, "PBEsol on the mesh": 0.122}, "spin_in_its_sphere_in_HSE06": {"s": 0.004, "p": 0.082}, "isotropic_a_MHz": {"HSE06": -12.0, "DD-PBE0": -11.7, "r²SCAN": -14.7, "PBEsol": -8.27, "PBEsol on the mesh": -8.24}, "core's_part_of_a_in_HSE06_MHz": 6.9, "axial_b_MHz": {"HSE06": -6.52, "DD-PBE0": -6.57, "r²SCAN": -6.93, "PBEsol": -6.88, "PBEsol on the mesh": -7.02}, "principal_values_in_HSE06_MHz": [-25.1, -7.97, -3.1], "axis_of_b_in_HSE06": "0.44 0.77 0.46", "quadrupole_coupling_eQVzz/h_MHz": {"HSE06": -0.82, "DD-PBE0": -0.83, "r²SCAN": -0.93, "PBEsol": -0.9, "PBEsol on the mesh": -0.87}, "η_in_HSE06": 0.85}, {"nucleus": "¹⁷O", "count": 1, "place_Å": "0.10 0.05 -3.06", "from_the_nearest_atom_with_the_most_spin_Å": 3.06, "neighbours": "4 Zn at 1.98 to 2.00 Å", "spin_on_each_atom": {"HSE06": 0.017, "DD-PBE0": 0.017, "r²SCAN": 0.018, "PBEsol": 0.02, "PBEsol on the mesh": 0.02}, "spin_in_its_sphere_in_HSE06": {"s": 0.001, "p": 0.011}, "isotropic_a_MHz": {"HSE06": -5.3, "DD-PBE0": -5.35, "r²SCAN": -6.22, "PBEsol": -6.95, "PBEsol on the mesh": -6.97}, "core's_part_of_a_in_HSE06_MHz": 0.84, "axial_b_MHz": {"HSE06": -1.32, "DD-PBE0": -1.33, "r²SCAN": -1.37, "PBEsol": -1.33, "PBEsol on the mesh": -1.31}, "principal_values_in_HSE06_MHz": [-7.94, -4.01, -3.94], "axis_of_b_in_HSE06": "-0.11 -0.07 0.99", "quadrupole_coupling_eQVzz/h_MHz": {"HSE06": 0.23, "DD-PBE0": 0.23, "r²SCAN": 0.2, "PBEsol": 0.17, "PBEsol on the mesh": 0.23}, "η_in_HSE06": 0.2}, {"nucleus": "⁶⁷Zn", "count": 1, "place_Å": "1.74 1.00 -2.50", "from_the_nearest_atom_with_the_most_spin_Å": 3.2, "neighbours": "4 O at 1.97 to 1.98 Å", "spin_on_each_atom": {"HSE06": 0.002, "DD-PBE0": 0.002, "r²SCAN": 0.003, "PBEsol": 0.005, "PBEsol on the mesh": 0.005}, "spin_in_its_sphere_in_HSE06": {"s": -0.001, "p": -0.001, "d": 0.002}, "isotropic_a_MHz": {"HSE06": -2.18, "DD-PBE0": -2.14, "r²SCAN": -2.54, "PBEsol": -2.06, "PBEsol on the mesh": -1.99}, "axial_b_MHz": {"HSE06": -0.19, "DD-PBE0": -0.19, "r²SCAN": -0.24, "PBEsol": -0.29, "PBEsol on the mesh": -0.29}, "principal_values_in_HSE06_MHz": [-2.55, -2.13, -1.85], "axis_of_b_in_HSE06": "-0.50 0.87 0.00", "quadrupole_coupling_eQVzz/h_MHz": {"HSE06": 2.55, "DD-PBE0": 2.56, "r²SCAN": 2.61, "PBEsol": 2.79, "PBEsol on the mesh": 2.8}, "η_in_HSE06": 0.61}, {"nucleus": "⁶⁷Zn", "count": 2, "place_Å": "-1.49 -2.78 0.13", "from_the_nearest_atom_with_the_most_spin_Å": 3.16, "neighbours": "4 O at 1.96 to 1.98 Å", "spin_on_each_atom": {"HSE06": 0.006, "DD-PBE0": 0.006, "r²SCAN": 0.008, "PBEsol": 0.012, "PBEsol on the mesh": 0.012}, "spin_in_its_sphere_in_HSE06": {"s": -0.001, "d": 0.005}, "isotropic_a_MHz": {"HSE06": -1.76, "DD-PBE0": -1.71, "r²SCAN": -1.91, "PBEsol": -1.14, "PBEsol on the mesh": -1.2}, "axial_b_MHz": {"HSE06": -0.33, "DD-PBE0": -0.34, "r²SCAN": -0.46, "PBEsol": -0.58, "PBEsol on the mesh": -0.58}, "principal_values_in_HSE06_MHz": [-2.42, -1.5, -1.36], "axis_of_b_in_HSE06": "0.48 -0.28 0.83", "quadrupole_coupling_eQVzz/h_MHz": {"HSE06": -3.55, "DD-PBE0": -3.54, "r²SCAN": -3.34, "PBEsol": -3.27, "PBEsol on the mesh": -3.3}, "η_in_HSE06": 0.33}, {"nucleus": "⁶⁷Zn", "count": 2, "place_Å": "0.14 -1.85 -2.50", "from_the_nearest_atom_with_the_most_spin_Å": 3.12, "neighbours": "4 O at 1.96 to 1.99 Å", "spin_on_each_atom": {"HSE06": 0.003, "DD-PBE0": 0.003, "r²SCAN": 0.004, "PBEsol": 0.007, "PBEsol on the mesh": 0.007}, "spin_in_its_sphere_in_HSE06": {"s": -0.001, "p": -0.001, "d": 0.003}, "isotropic_a_MHz": {"HSE06": -1.87, "DD-PBE0": -1.84, "r²SCAN": -2.06, "PBEsol": -1.54, "PBEsol on the mesh": -1.66}, "axial_b_MHz": {"HSE06": -0.19, "DD-PBE0": -0.19, "r²SCAN": -0.23, "PBEsol": -0.28, "PBEsol on the mesh": -0.28}, "principal_values_in_HSE06_MHz": [-2.24, -1.8, -1.56], "axis_of_b_in_HSE06": "1.00 0.03 0.04", "quadrupole_coupling_eQVzz/h_MHz": {"HSE06": -3.45, "DD-PBE0": -3.45, "r²SCAN": -3.45, "PBEsol": -3.45, "PBEsol on the mesh": -3.46}, "η_in_HSE06": 0.81}, {"nucleus": "¹⁷O", "count": 3, "place_Å": "1.74 1.01 4.70", "from_the_nearest_atom_with_the_most_spin_Å": 5.11, "neighbours": "4 Zn at 1.97 to 1.99 Å", "spin_on_each_atom": {"HSE06": 0.003, "DD-PBE0": 0.004, "r²SCAN": 0.005, "PBEsol": 0.007, "PBEsol on the mesh": 0.007}, "spin_in_its_sphere_in_HSE06": {"p": 0.003}, "isotropic_a_MHz": {"HSE06": -1.11, "DD-PBE0": -1.12, "r²SCAN": -1.58, "PBEsol": -1.9, "PBEsol on the mesh": -1.78}, "core's_part_of_a_in_HSE06_MHz": 0.22, "axial_b_MHz": {"HSE06": -0.35, "DD-PBE0": -0.36, "r²SCAN": -0.48, "PBEsol": -0.59, "PBEsol on the mesh": -0.61}, "principal_values_in_HSE06_MHz": [-1.82, -0.76, -0.75], "axis_of_b_in_HSE06": "0.48 0.28 0.83", "quadrupole_coupling_eQVzz/h_MHz": {"HSE06": 0.11, "DD-PBE0": 0.12, "r²SCAN": 0.13, "PBEsol": 0.14, "PBEsol on the mesh": 0.12}}], "agreement_between_methods": {"about": "Each is against HSE06. The overlap is 1 − Σ|s − s′|/Σ(|s| + |s′|) over all atoms, and is 1 where their spins are the same. The counts and the mean are over the shells above that have a principal value of 5 MHz or more in HSE06, and the mean is of the changes' sizes, in the principal value whose axis lies nearest to that of HSE06's largest. DD-PBE0 has nearly HSE06's share of exact exchange in this host, so their agreement is little test.", "DD-PBE0": {"overlap_of_the_atoms'_spins": 0.99, "shells_with_the_same_sign_of_a": "4 of 4", "same_strongest_shell": true, "mean_change_in_the_largest_principal_value_percent": 1}, "r²SCAN": {"overlap_of_the_atoms'_spins": 0.96, "shells_with_the_same_sign_of_a": "4 of 4", "same_strongest_shell": true, "mean_change_in_the_largest_principal_value_percent": 10}, "PBEsol": {"overlap_of_the_atoms'_spins": 0.9, "shells_with_the_same_sign_of_a": "4 of 4", "same_strongest_shell": false, "mean_change_in_the_largest_principal_value_percent": 23}}, "host_crystal": {"space_group": "P6_3mc", "primitive_cell_Å": ["3.2354 0.0000 0.0000", "-1.6177 2.8020 0.0000", "0.0000 0.0000 5.2115"], "supercell_matrix": [[2, 4, -1], [1, -3, -1], [-4, -3, -1]], "nearest_image_Å": 12.4}, "run_times": ["a rough start in PBEsol or PBEsol+U, an HSE06 relaxation, and the couplings in HSE06 and then in the three other methods, and in PBEsol on a mesh, in VASP (140 atoms): 13,438 s on 32 vCPUs (AMD EPYC)."]}